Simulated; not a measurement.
{"formula": "ZrMo2O8", "space_group": "P-3m1", "property": "Raman spectrum", "method": {"name": "harmonic modes at Γ, from force constants by displacements in r²SCAN+rVV10, and Born charges and Raman tensors by perturbation theory in r²SCAN, with Placzek's formula for a powder's areas at 532 nm and 300 K, off resonance", "program": "The DFT code, with our own scripts for the modes, their symmetries and their areas", "known_error": "In our tests on 40 insulators, half of 110 measured Raman lines were met within 1.4%, and nine in ten within 7%; the line of largest area was the one that is measured strongest in 8 of 10 crystals (whose spectra we took from memory), and no efficiency was set against a measured one."}, "notes": ["Strongest means of largest area. Widths aren't calculated, and a narrow line may stand taller.", "Only a few kinds of bond are examined in naming a mode's motion, so it may also stretch others.", "The remaining notes are on the crystal's structure and ground state.", "In a wide-gap oxide of Ti, V, Nb, Ta, Mo or W, the gap in r²SCAN+rVV10 is typically 0 to 15% below the measured edge of absorption, by our tests."], "caution": "Some of these results are doubtful; see the notes after them.", "structure": {"cell": {"a": 5.922, "c": 5.526}, "sites": [["Zr", "1a", 0, 0, 0], ["Mo", "2d", "1/3", "2/3", 0.3111], ["O", "2d", "1/3", "2/3", 0.6188], ["O", "6i", 0.1677, 0.8323, 0.2109]], "relaxed_in": "r²SCAN+rVV10", "starting_structure": "a calculated one from the Materials Project"}, "values": {"lines_allowed_by_symmetry": 9, "strongest_line_cm-1": 766, "strongest_line_percent_of_area": 51, "strongest_line_efficiency_1e-9_per_cm_per_sr": 720, "total_efficiency_1e-9_per_cm_per_sr": 1400, "lines": [{"frequency_cm-1": 19, "symmetry": "Eg", "area_percent_of_strongest": null, "kinetic_energy_and_motion": "O 88%; turns MoO₄ groups"}, {"frequency_cm-1": 166, "symmetry": "Eg", "area_percent_of_strongest": 11, "kinetic_energy_and_motion": "O 56%, Mo 44%; shifts MoO₄ groups"}, {"frequency_cm-1": 172, "symmetry": "A1g", "area_percent_of_strongest": 16, "kinetic_energy_and_motion": "Mo 76%, O 24%; shifts MoO₄ groups"}, {"frequency_cm-1": 324, "symmetry": "Eg", "area_percent_of_strongest": 12, "kinetic_energy_and_motion": "O 100%; bends MoO₄ groups"}, {"frequency_cm-1": 344, "symmetry": "A1g", "area_percent_of_strongest": 2, "kinetic_energy_and_motion": "O 94%; bends MoO₄ groups"}, {"frequency_cm-1": 363, "symmetry": "Eg", "area_percent_of_strongest": 13, "kinetic_energy_and_motion": "O 75%, Mo 25%; bends MoO₄ groups"}, {"frequency_cm-1": 766, "symmetry": "Eg", "area_percent_of_strongest": 100, "kinetic_energy_and_motion": "O 82%, Mo 18%; stretches Mo–O antisymmetrically"}, {"frequency_cm-1": 958, "symmetry": "A1g", "area_percent_of_strongest": 13, "kinetic_energy_and_motion": "O 82%, Mo 18%; stretches Mo–O antisymmetrically"}, {"frequency_cm-1": 1017, "symmetry": "A1g", "area_percent_of_strongest": 29, "kinetic_energy_and_motion": "O 100%; stretches Mo–O symmetrically"}], "optical_modes_by_where_symmetry_allows_them": {"Raman": "4A1g + 5Eg", "infrared": "4A2u + 5Eu", "neither Raman nor infrared": "A1u + A2g"}, "mean_electronic_permittivity": 3.89}, "ground_state": {"method": "r²SCAN+rVV10", "program": "dft", "energy_above_hull_meV_per_atom": 33, "magnetic_order": "none"}, "notes_on_the_results": {"notes": ["Its lines under 50 cm⁻¹ aren't counted among the strongest, in the shares or in the efficiencies. They lie close to the laser's own line, and their areas go nearly as the inverse square of an unsure frequency. As calculated, and in percent of the strongest line above 50 cm⁻¹, the area is 8 at 19 cm⁻¹.", "The lowest frequency is too near zero to tell whether the crystal would distort, since for such a vibration a real one under 20 cm⁻¹ can't be told from an imaginary one.", "Its harmonic spectrum, by frozen waves, has a mode of 15i cm⁻¹ at L, so the crystal may distort at 0 K, and all of this is for the undistorted structure.", "The remaining notes are on the crystal's structure and ground state.", "The crystal lies 33 meV per atom above another structure of this formula, a measured one (COD 1540280) in space group C2/c."]}, "run_times": {"this_property": ["r²SCAN+rVV10 finite-difference Γ-point phonons with their ground state (11 atoms, 4×4×4 k-mesh): 30 s on 16 vCPUs (AMD EPYC).", "r²SCAN DFPT permittivity and Born charges with their ground state (11 atoms, 4×4×4 k-mesh, further k-points of its own for the field's response): 8 s on 16 vCPUs (Intel Xeon).", "r²SCAN DFPT Raman tensors and χ⁽²⁾ with their ground state (11 atoms, 3×3×3 k-mesh, 4×4×4 k-mesh for the density and further k-points of its own for the field's response): 16 s on 16 vCPUs (AMD EPYC).", "Together these used 14 vCPU-minutes."]}}